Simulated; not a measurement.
{"formula": "CrFe2Pd8", "space_group": "C2/m", "property": "electric field gradients and quadrupole couplings", "method": {"name": "r²SCAN", "program": "our DFT code", "known_error": "In our tests on 74 crystals, none a known magnet or with a U, 83 quadrupole couplings lay typically 10% from the measured ones, but small ones can be far off, and in four salts with nearly degenerate d orbitals Fe's Mössbauer splittings were mostly 1.6 to 3 times too large."}, "notes": ["The gradients are for atoms at rest. Vzz is the tensor's principal value of largest size. A coupling is the size of eQVzz/h, for the isotope's tabulated quadrupole moment Q (Stone, IAEA, INDC(NDS)-0833, 2021). A site's number counts its element's sites in the structure's order.", "The gradients are those of the magnetic state, whose order, uneven filling of the orbitals or slight distortion can give a site a gradient or an asymmetry that the structure's symmetry forbids. Where it makes a site's atoms differ, the largest is given. An NQR line leaves out the hyperfine field of that order, which would split it.", "The remaining notes are on the crystal's structure and ground state.", "r²SCAN puts the magnetic metals Cr, Fe and Co too low in energy beside many of their compounds, so one that has been made can seem unstable, most of all where that element is among its competing phases.", "r²SCAN can give a metal moments that are too large, or that the real one lacks, and can choose the wrong order."], "caution": "Some of these results are doubtful; see the notes after them.", "values": {"sites": {"Cr": {"Vzz_1e21_V_per_m2": 1.05, "asymmetry": 0.84, "Vzz_axis": "at 46° to its shortest bond (to Pd)", "isotope": "53Cr", "quadrupole_coupling_size_MHz": 3.79, "highest_NQR_line_MHz": 2.11}, "Fe": {"Vzz_1e21_V_per_m2": -1.67, "asymmetry": 0.3}, "Pd1": {"Vzz_1e21_V_per_m2": 3.36, "asymmetry": 0.22, "isotope": "105Pd", "quadrupole_coupling_size_MHz": 53.6, "highest_NQR_line_MHz": 15.9}, "Pd2": {"Vzz_1e21_V_per_m2": 2.16, "asymmetry": 0.64, "isotope": "105Pd", "quadrupole_coupling_size_MHz": 34.5, "highest_NQR_line_MHz": 9.68}, "Pd3": {"Vzz_1e21_V_per_m2": -4.63, "asymmetry": 0.99, "isotope": "105Pd", "quadrupole_coupling_size_MHz": 73.9, "highest_NQR_line_MHz": 19.6}, "Pd4": {"Vzz_1e21_V_per_m2": -3.14, "asymmetry": 0.89, "isotope": "105Pd", "quadrupole_coupling_size_MHz": 50.2, "highest_NQR_line_MHz": 13.5}}}, "structure": {"cell": {"a": 13.769, "b": 3.936, "c": 6.164, "beta": 106.98}, "sites": [["Cr", "2a", 0, 0, 0], ["Fe", "4i", 0.277, 0, 0.349], ["Pd", "4i", 0.0996, 0, 0.4603], ["Pd", "4i", 0.1802, 0, 0.918], ["Pd", "4i", 0.3538, 0, 0.7947], ["Pd", "4i", 0.4557, 0, 0.2673]], "relaxed_in": "r²SCAN", "starting_structure": "a calculated one from the Alexandria database"}, "ground_state": {"method": "r²SCAN", "program": "our DFT code", "energy_above_hull_meV_per_atom": 6, "magnetic_order": "ferrimagnetic"}, "notes_on_the_results": {"notes": ["By Löwdin's projections, Cr's d orbitals hold 4.82 electrons, and dxy + dx²−y² − (dxz + dyz)/2 − dz² is +0.10, with z along the axis of Vzz. These counts move charge from anions to cations, so they compare only between sites with like neighbours, and to about 0.03 electron. A positive imbalance makes Vzz more positive, but uneven p orbitals, which aren't counted, often outweigh it.", "The gradient at Pd1, Pd2, Pd3 and Pd4 is what is left of large parts that cancel. In our repeats of gradients over 0.3 × 10²¹ V/m² that passed our other checks, our DFT code's and VASP's sizes differed by over a quarter at 3 of 36 sites of Pd and 12 of 55 of Pt.", "At Fe, Pd1, Pd2, Pd3 and Pd4, a coarser mesh of k-points may change the gradient by up to a quarter, or by 0.04 × 10²¹ V/m² where it is small.", "Where the asymmetry is near 1, Vzz's sign and axis say little."]}, "run_times": {"this_property": ["Our DFT code, r²SCAN single point with electric field gradients, 2 runs (11 atoms, spin-polarised): 60 s (600 k-points) and 2.7 min (1,280 k-points) on 16 vCPUs.", "Our DFT code, r²SCAN single point (11 atoms, 600 k-points, spin-polarised): 83 s on 16 vCPUs (AMD EPYC).", "Together these used 81 vCPU-minutes."]}}